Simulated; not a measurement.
{"formula": "TaCo3", "space_group": "I4/mmm", "property": "relaxed structure and formation energy", "method": {"name": "r²SCAN", "program": "dft", "known_error": "On magnetic metals in our tests, it missed measured formation enthalpies by 0.08 eV per atom and volumes by 2% on average. Its competing phases and elements may have used any of our builds. Put on one zero, their energies agreed within 0.13 meV per atom in nine of ten, but about one magnetic run in fifty ended in another state."}, "notes": ["A learned potential took the relaxation's first steps, and DFT finished it. No distortion of lower symmetry was looked for, except any that an order of spins or orbitals brings, so the crystal may be unstable against one.", "The values with spin–orbit coupling rest on a further run, with no atom moved and the spins started along c. All the others leave it out.", "The hull is built from a list of measured and predicted phases of these elements, in the same method. Most of those were relaxed by a learned potential and then loosely by DFT, which in a few left the potential's cell as it was.", "In our tests the cohesive energies of 22 transition metals missed by 0.4 eV per atom on average, and a compound carries its elements' errors in proportion.", "The states at the Fermi level are averaged over about 0.1 eV.", "A label such as Co1 counts that element's sites, in the structure's order.", "The formation energy is relative to bcc Ta and ferromagnetic fcc Co (lower in r²SCAN than its usual form).", "r²SCAN puts the magnetic metals Cr, Fe and Co too low in energy beside many of their compounds, so one that has been made can seem unstable, most of all where that element is among its competing phases. In our tests, the formation energies of CoSb, Co₂P, Zr₂Co, HfCo₂, FeGe, FeSi and Cr₃Si lay about 0.1 to 0.2 eV per atom above measured ones, but those of Pt's alloys with Cr or Fe (CrPt₃, FePt, FePt₃ and Fe₃Pt) lay about as far below.", "r²SCAN can give a metal moments that are too large, or that the real one lacks, and can choose the wrong order."], "values": {"formation_energy_eV_per_atom": -0.048, "energy_above_hull_meV_per_atom": 55, "cohesive_energy_eV_per_atom": 5.58, "band_gap_eV": 0.0, "states_at_fermi_level_per_eV_per_atom": 0.45, "unenhanced_sommerfeld_coefficient_mJ_per_K2_per_mol_of_atoms": 1.06, "density_g_per_cm3": 12.25, "volume_Å3_per_atom": 12.12, "magnetic_order": "ferromagnetic", "kind_of_order_is_decided_in_this_method": true, "net_moment_μB_per_formula_unit": 2.6, "formation_energy_with_spin_orbit_eV_per_atom": -0.054, "band_gap_with_spin_orbit_eV": 0.0, "states_at_fermi_level_with_spin_orbit_per_eV_per_atom": 0.45, "dimensions_of_bonding": 3, "is_polar": false, "nearest_neighbours_Å": {"Ta–Co": 2.53, "Co–Co": 2.54}, "neighbours": {"Ta": "12 Co (4 at 2.53, 4 at 2.54 and 4 at 2.67 Å) [cuboctahedron]", "Co1": "4 Ta at 2.53 Å and 8 Co (4 at 2.54 and 4 at 2.56 Å) [cuboctahedron]", "Co2": "8 Co (4 at 2.54 and 4 at 2.63 Å) and 4 Ta at 2.67 Å [cuboctahedron]", "Co3": "4 Ta at 2.54 Å and 8 Co (4 at 2.56 and 4 at 2.63 Å) [cuboctahedron]"}, "shortest_distances_of_other_pairs_Å": {"Ta–Ta": 3.55}, "lowest_mixture_of_other_formulas": [{"formula": "TaCo", "space_group": "Pm-3m", "share_of_atoms": 0.5, "formation_energy_eV_per_atom": -0.207, "structure_is_from": "the Materials Project"}, {"formula": "Co", "share_of_atoms": 0.5}], "energy_above_that_mixture_meV_per_atom": 55}, "measured": ["Measured on Co3Ta (α, Cu3Au type, Pm-3m): density 12.25 g/cm³ (X-ray density, metastable phase, X-ray diffraction).", "Measured on TaCo3 (Pm-3m): volume 12.36 Å³/atom (diffraction)."], "structure": {"cell": {"a": 3.594, "c": 15.012}, "sites": [["Ta", "4e", 0, 0, 0.1182], ["Co", "4c", 0, 0.5, 0], ["Co", "4d", 0, 0.5, 0.25], ["Co", "4e", 0, 0, 0.3783]], "relaxed_in": "r²SCAN", "before_relaxation": {"source": "a calculated one from the Alexandria database", "space_group": "I4/mmm", "cell": {"a": 3.652, "c": 14.614}, "sites": [["Ta", "4e", 0, 0, 0.1243], ["Co", "4c", 0, 0.5, 0], ["Co", "4d", 0, 0.5, 0.25], ["Co", "4e", 0, 0, 0.3754]]}}, "notes_on_the_results": {"notes": ["Another structure of this formula, a measured one (COD 1538487) in space group R-3m, lies 34 meV per atom below the crystal. That structure has a formation energy of −0.082 eV per atom and 11.8 Å³ per atom, and is listed with 12 atoms in its primitive cell. On its own mesh of k-points, that structure's gap is zero in r²SCAN."]}, "run_times": {"relaxation_and_ground_state": ["The learned potential PET-OMat, first guess at the structure, which DFT may not use (8 atoms): 9 s on 4 vCPUs (AMD EPYC).", "r²SCAN single point, 15 runs: from 7 s (8 atoms, 400 k-points, light settings) to 58 s (8 atoms, 400 k-points, spin-polarised, light settings) on 4 vCPUs (Intel Xeon), summing to 7.2 min.", "r²SCAN single point, 4 runs (16 atoms, spin-polarised): from 27 s to 55 s (both of those: 200 k-points, light settings) on 16 vCPUs (Intel Xeon), summing to 2.4 min.", "r²SCAN relaxation, 6 runs (spin-polarised): from 13 s (8 atoms, 1,125 k-points, 4 steps) to 44 s (8 atoms, 512 k-points, 9 steps) on 16 vCPUs (Intel Xeon), summing to 2.6 min.", "r²SCAN relaxation (8 atoms, 512 k-points, 6 steps): 21 s on 4 vCPUs (Intel Xeon).", "r²SCAN single point, 2 runs (16 atoms, 200 k-points, spin-polarised, light settings): 59 s to 8.5 min each on 16 vCPUs (Intel Xeon).", "r²SCAN single point (8 atoms, 400 k-points, spin-polarised, light settings): 4.8 min on 4 vCPUs (Intel Xeon).", "r²SCAN relaxation, with its SCF unconverged (8 atoms, 512 k-points, spin-polarised, 1 step): 1.7 min on 16 vCPUs (Intel Xeon).", "r²SCAN relaxation (8 atoms, 512 k-points, spin-polarised, 14 steps): 20 min on 16 vCPUs (Intel Xeon).", "r²SCAN single point with band energies (8 atoms, 1,024 k-points, bands at 184 k-points, spin-polarised): 18 s on 16 vCPUs (Intel Xeon).", "r²SCAN single point with density of states (8 atoms, 243 k-points, 1,944-point k-mesh for the density of states, spin-polarised): 11 s on 16 vCPUs (Intel Xeon).", "r²SCAN+SOC single point with density of states (8 atoms, 243 k-points, 1,944-point k-mesh for the density of states): 36 s on 16 vCPUs (Intel Xeon).", "Together these used 11 vCPU-hours."]}}